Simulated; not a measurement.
{"formula": "Sm", "space_group": "R-3m", "property": "relaxed structure and ground state", "method": {"name": "LAK", "program": "VASP 6.6.1", "in_general": "The crystal is relaxed with density functional theory in VASP, a plane-wave PAW code, using LAK, a meta-GGA functional, with spin. DFT starts from a learned potential's guess (PET-MAD or PET-OMat) where that lies near the starting structure, and from the starting structure too where the guess goes far. A few collinear magnetic orders are tried wherever a moment survives, and the relaxation keeps the starting symmetry unless such an order lowers it. All this is at 0 K, for perfectly ordered crystals, without zero-point energy, spin–orbit coupling, a Hubbard U or long-range dispersion forces. VASP gives the energies, forces and stresses, and our own optimiser moves the atoms and the cell, with the stress corrected for the finite cutoff.", "caveats": ["Holding 4f in the core can leave false steps in formation energy against La and Lu, which keep it in the valence. We haven't measured them in LAK. A frozen 4f shell overstates the lanthanides' contraction. In our r²SCAN tests against measured cells, insulators' volumes were typically 2% too large with Pr or Nd and 1 to 2% too small with Dy to Tm, against 0.5% too large with Y, La or Lu.", "Our PAW files hold the 4f electrons of Sm in the core, as those of a trivalent ion, so its 4f moments and levels are left out unless a method treats that shell by name."]}, "notes": ["Sm is calculated as trivalent, with its 4f electrons held in the core, so their moment and levels are left out.", "Holding 4f in the core can leave false steps in formation energy against La and Lu, which keep it in the valence. We haven't measured them in LAK. A frozen 4f shell overstates the lanthanides' contraction. In our r²SCAN tests against measured cells, insulators' volumes were typically 2% too large with Pr or Nd and 1 to 2% too small with Dy to Tm, against 0.5% too large with Y, La or Lu."], "values": {"volume_Å3_per_atom": 37.08, "density_g_per_cm3": 6.73, "formation_energy_eV_per_atom": 0.0, "band_gap_eV": 0.0, "magnetic_order_without_4f_moments": "antiferromagnetic", "net_spin_moment_without_4f_moments_μB_per_formula_unit": 0.0, "largest_atomic_spin_moment_without_4f_moments_μB": 0.31}, "structure": {"cell": {"a": 3.77, "c": 27.114}, "sites": [["Sm", "3a", 0, 0, 0], ["Sm", "6c", 0, 0, 0.2228]], "relaxed_in": "LAK", "starting_structure": "a measured one from the Crystallography Open Database", "before_relaxation": {"space_group": "R-3m", "cell": {"a": 3.621, "c": 26.249}, "sites": [["Sm", "3a", 0, 0, 0], ["Sm", "6c", 0, 0, 0.2222]]}}, "measured": ["Measured at an unlisted temperature: a = 3.621 Å and c = 26.249 Å (Daane et al., Acta Crystallographica, 1954; COD 9014498). The relaxed volume is 12.0% larger. In the measured cell, the relaxed fractional coordinates put every atom within 0.02 Å of its measured place."], "notes_on_the_results": {"notes": ["Relaxed Sm: space group R-3m, 3 atoms in the primitive cell, 37.08 Å³ per atom, 6.73 g/cm³", "Neighbours: Sm1 has 12 Sm (6 at 3.71 and 6 at 3.77 Å) [cuboctahedron]. Sm2 has 12 Sm (3 at 3.71, 3 at 3.74 and 6 at 3.77 Å) [anticuboctahedron].", "Formation energy: 0.000 eV per atom, from rhombohedral Sm (space group R-3m, with weak antiferromagnetic 5d moments in LAK).", "Magnetism: antiferromagnetic, with no net moment. Spins are opposed in all of the Sm2–Sm2 pairs at 3.74 Å and in none at 3.77 Å. The spins form alternating (001) layers, 3.0 to 6.0 Å apart. The moments within atomic spheres, whose radii are about 0.4 of each atom's shortest bond and so grow with it, are Sm2 ±0.31 μB. Sm's 4f moment is left out, since its 4f electrons are held in the core.", "This is the lowest state found from seven collinear starts. On the structure relaxed from parallel spins, rougher runs with fewer k-points give the states these energies in meV per magnetic atom, by the share of pairs that are opposed: this order (all of Sm2–Sm2 at 3.67 Å), −65; none of Sm2–Sm2 at 3.67 Å, all of Sm1–Sm2 at 3.74 Å and all at 5.99 Å, 0; all of Sm2–Sm2 at 3.67 Å, none of Sm1–Sm2 at 3.74 Å and all at 5.99 Å, +12.9. With each relaxed and with the full k-points, this state lies 69 meV per magnetic atom below the state that parallel spins led to. Some spins of a parallel start turned over by themselves, so there is no relaxed parallel state to compare with. The list leaves out the state without moments, which lies at +22. The atoms that count as magnetic here are 2/3 of the Sm.", "Band gap (LAK): none, so it is a metal. The density of states at the Fermi level, averaged over about 0.1 eV, is 0.95 per eV per atom."]}, "run_times": {"this_calculation": ["VASP, LAK single point, 8 runs (light settings): from 69 s (3 atoms, 338 k-points) to 35 min (6 atoms, 169 k-points, spin-polarised) on 4 vCPUs (AMD EPYC), summing to 53 min.", "VASP, LAK single point (6 atoms, 196 k-points, spin-polarised, light settings): 3.5 min on 16 vCPUs (Intel Xeon).", "The learned potential PET-OMat, finite-difference Hessian to precondition DFT's relaxation, 5 runs (3 atoms): 9 to 13 s each on 4 vCPUs (Intel Xeon), summing to 54 s.", "VASP, LAK relaxation, 5 runs (3 atoms, spin-polarised): from 2.5 min (242 k-points, 3 steps) to 15 min (242 k-points, 4 steps) on 16 vCPUs, summing to 31 min.", "VASP, LAK single point with band energies (3 atoms, 1,058 k-points, bands at 126 k-points, spin-polarised): 3.4 min on 16 vCPUs (AMD EPYC).", "Together these used 14 vCPU-hours."]}}